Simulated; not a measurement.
{"formula": "Cu7Ag", "space_group": "Cmmm", "property": "relaxed structure and formation energy", "method": {"name": "r²SCAN", "program": "dft", "known_error": "On alloys and other crystals with few anions or none in our tests, it missed measured formation enthalpies by 0.05 eV per atom and volumes by 1.5% on average. Its competing phases and elements may have used one too. Put on one zero, their energies agreed within 0.13 meV per atom in nine of ten, but about one magnetic run in fifty ended in another state."}, "notes": ["A learned potential took the relaxation's first steps, and DFT finished it. No distortion of lower symmetry was looked for, except any that an order of spins or orbitals brings, so the crystal may be unstable against one.", "The hull is built from a list of measured and predicted phases of these elements, in the same method. Most of those were relaxed by a learned potential and then loosely by DFT, which in a few left the potential's cell as it was.", "In our tests the cohesive energies of 22 transition metals missed by 0.4 eV per atom on average, and a compound carries its elements' errors in proportion.", "The states at the Fermi level are averaged over about 0.1 eV.", "A label such as Cu1 counts that element's sites, in the structure's order.", "The formation energy is relative to fcc Cu and fcc Ag."], "structure": {"cell": {"a": 5.189, "b": 10.359, "c": 3.631}, "sites": [["Cu", "2a", 0, 0, 0], ["Cu", "4i", 0, 0.2456, 0], ["Cu", "8q", 0.2419, 0.1298, 0.5], ["Ag", "2b", 0.5, 0, 0]], "relaxed_in": "r²SCAN", "before_relaxation": {"source": "a calculated one from the Open Quantum Materials Database", "space_group": "Cmmm", "cell": {"a": 5.242, "b": 10.412, "c": 3.681}, "sites": [["Cu", "2a", 0, 0, 0], ["Cu", "4i", 0, 0.2457, 0], ["Cu", "8q", 0.2419, 0.1293, 0.5], ["Ag", "2b", 0.5, 0, 0]]}}, "values": {"formation_energy_eV_per_atom": 0.057, "energy_above_hull_meV_per_atom": 57, "cohesive_energy_eV_per_atom": 3.71, "band_gap_eV": 0.0, "states_at_fermi_level_per_eV_per_atom": 0.28, "unenhanced_sommerfeld_coefficient_mJ_per_K2_per_mol_of_atoms": 0.67, "density_g_per_cm3": 9.41, "volume_Å3_per_atom": 12.2, "magnetic_order": "none", "dimensions_of_bonding": 3, "is_polar": false, "nearest_neighbours_Å": {"Cu–Cu": 2.49, "Cu–Ag": 2.59}, "neighbours": {"Cu1": "10 Cu (2 at 2.54 and 8 at 2.58 Å) and 2 Ag at 2.59 Å [cuboctahedron]", "Cu2": "11 Cu (4 at 2.51, 1 at 2.54 and 6 at 2.60 Å) and 1 Ag at 2.64 Å [cuboctahedron]", "Cu3": "10 Cu at 2.49 to 2.69 Å and 2 Ag at 2.63 Å [cuboctahedron]", "Ag": "12 Cu (2 at 2.59, 8 at 2.63 and 2 at 2.64 Å) [cuboctahedron]"}, "shortest_distances_of_other_pairs_Å": {"Ag–Ag": 3.63}, "lowest_mixture_of_other_formulas": [{"formula": "Cu", "share_of_atoms": 0.875}, {"formula": "Ag", "share_of_atoms": 0.125}], "energy_above_that_mixture_meV_per_atom": 57}, "notes_on_the_results": {"notes": ["Another structure of this formula, one from OQMD in space group Pmmm, lies 6 meV per atom below the crystal. That structure has a formation energy of 0.051 eV per atom and 12.2 Å³ per atom, and is listed with 8 atoms in its primitive cell. On its own mesh of k-points, that structure's gap is zero in r²SCAN.", "No lower state came from starting with parallel spins."]}, "run_times": {"relaxation_and_ground_state": ["The learned potential PET-MAD, first guess at the structure, which DFT may not use (8 atoms): 20 s on 4 vCPUs (AMD EPYC).", "r²SCAN single point, 5 runs (8 atoms): from 5 s (320 k-points, light settings) to 18 s (896 k-points) on 4 vCPUs, summing to 53 s.", "r²SCAN relaxation, 2 runs (8 atoms): 9 s (360 k-points, 7 steps) and 13 s (896 k-points, 6 steps) on 16 vCPUs (AMD EPYC).", "r²SCAN single point with band energies (8 atoms, 480 k-points, bands at 370 k-points): 12 s on 16 vCPUs (AMD EPYC).", "Together these used 14 vCPU-minutes."]}}